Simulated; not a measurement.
{"formula": "NaBa3Pu2O9", "space_group": "P1", "property": "magnetic ground state among collinear orders", "method": {"name": "r²SCAN+U (U = 1 eV on Pu)", "program": "dft", "known_error": "Our tests don't give its error for the magnetic order of a compound of Np or Pu, and it can choose the wrong order, or give one to a crystal that really has none."}, "notes": ["The moments are spins alone, and a site's is that within a sphere whose radius is about 0.4 of its atom's shortest bond.", "A label such as Pu1 counts that element's sites, in the structure's order.", "The values with spin–orbit coupling rest on a further run, with no atom moved and the spins started along c. All the others leave it out. A small change in an actinide's spin doesn't show that the coupling matters little.", "The moments on plutonium are the spins alone, without the orbital moment, which opposes the spin and is usually as large or larger. The real moments on plutonium, and their order, may be quite different, or they may vanish.", "With spin–orbit coupling a gap in r²SCAN+U is usually too narrow, so it needn't be nearer the real one than the gap without.", "With a U, an order of the f orbitals can distort a crystal far more than it really does."], "caution": "Some of these results are doubtful; see the notes after them.", "values": {"magnetic_order": "antiferromagnetic", "kind_of_order_is_decided_in_this_method": false, "net_moment_μB_per_formula_unit": 0.0, "site_moments_μB": {"Pu1": [2.71, -2.71], "Pu2": [2.07, -2.07], "O5": [0.04, -0.04], "O3": [0.05, -0.05], "O9": [0.13, -0.13], "O7": [0.06, -0.06], "O4": [0.09, -0.09], "O2": [0.06, -0.06], "O8": [0.1, -0.1]}, "with_spin_orbit": {"sizes_of_spin_moments_μB": {"Pu": {"from": 1.88, "to": 2.52}}}, "without_it_on_the_same_k_points": {"sizes_of_spin_moments_μB": {"Pu": {"from": 2.07, "to": 2.71}}}, "list_of_orders": [{"order": "the ground state's order (spins opposed in all of the Pu1–Pu2 pairs at 4.27 Å, all at 4.29 Å, all at 4.32 Å and none at 6.12 Å)", "energy_meV_per_magnetic_atom": -14.0}, {"order": "spins opposed in all of the Pu1–Pu2 pairs at 4.27 Å, all at 4.29 Å, all at 4.32 Å and all at 6.12 Å", "energy_meV_per_magnetic_atom": -13.9}, {"order": "spins opposed in all of the Pu1–Pu2 pairs at 4.27 Å, none at 4.29 Å, all at 4.32 Å and none at 6.12 Å", "energy_meV_per_magnetic_atom": -11.3}, {"order": "spins opposed in all of the Pu1–Pu2 pairs at 4.27 Å, none at 4.29 Å, all at 4.32 Å and all at 6.12 Å", "energy_meV_per_magnetic_atom": -11.1}, {"order": "parallel spins", "energy_meV_per_magnetic_atom": 0}]}, "structure": {"cell": {"a": 6.08, "b": 6.106, "c": 7.503, "alpha": 89.44, "beta": 89.91, "gamma": 60.43}, "sites": [["Na", "1a", 0, 0, 0], ["Ba", "1a", 0.0122, 0.9856, 0.4867], ["Ba", "1a", 0.3358, 0.3342, 0.8611], ["Ba", "1a", 0.6681, 0.666, 0.1495], ["Pu", "1a", 0.3411, 0.3272, 0.3381], ["Pu", "1a", 0.6711, 0.6591, 0.6661], ["O", "1a", 0.0252, 0.5206, 0.5271], ["O", "1a", 0.13, 0.2267, 0.1832], ["O", "1a", 0.2112, 0.6577, 0.1939], ["O", "1a", 0.3415, 0.7891, 0.8012], ["O", "1a", 0.4852, 0.9559, 0.4826], ["O", "1a", 0.5765, 0.4292, 0.5074], ["O", "1a", 0.6388, 0.1497, 0.1705], ["O", "1a", 0.7616, 0.8749, 0.8151], ["O", "1a", 0.8421, 0.3766, 0.8366]], "relaxed_in": "r²SCAN+U (U = 1 eV on Pu)", "starting_structure": "a calculated one from the Alexandria database"}, "ground_state": {"method": "r²SCAN+U", "program": "dft", "energy_above_hull_meV_per_atom": 41}, "notes_on_the_results": {"notes": ["By their coarse meshes of k-points, the list's energies can be several meV off.", "The crystal's relaxation began in space group P-3m1 with 15 atoms in the primitive cell, and didn't keep that symmetry.", "The magnetic order is undecided, since the lowest states are too close to rank with confidence. One of them has a net moment of 1.0 μB per formula unit, and the values are for another. Spins are opposed in all of the Pu1–Pu2 pairs at 4.28 Å and in all at 4.30 Å. The spins form (001) layers 2.5 to 5.0 Å apart, two up and two down. The pairs that O bridges at over 140° are Pu–O–Pu at 4.28 to 4.32 Å (158 to 164°), all opposed.", "This is the lowest state found from 17 collinear starts. The list's distances and energies, per Pu, are from rougher runs with fewer k-points, on the structure relaxed from parallel spins. With the two compared states relaxed and with the full k-points, this state lies 15.1 meV per Pu below parallel spins. The list leaves out further states, from −10.2 up.", "The electrons with a U may settle in several states, and this is the lowest that a search found in this cell. The orbitals with a U have less symmetry than the starting structure, and the atoms were free to follow."]}}